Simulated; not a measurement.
{"formula": "SrNb2O4", "space_group": "Pbcm", "property": "point defect", "of": {"defect": "C on O's site", "site": ["O", "8e", 0.0093, 0.1445, 0.5044]}, "method": {"name": "HSE06 supercell at one k-point, with the atoms held where r²SCAN left them after a search in PBEsol, and corrected for its size", "program": "VASP 6.6.1, with our DFT code for the band gap and the permittivities, and pydefect 0.10.1 for the correction", "known_error": "Only two deep acceptors' levels were checked, which were 0.06 and 0.13 eV deeper than measured."}, "notes": ["Only the nearest neighbours are listed, so longer bonds may be left out.", "The remaining notes are on the crystal's structure and ground state.", "The gap in r²SCAN is typically 20 to 30% too narrow, by our tests."], "caution": "Some of these results are doubtful; see the notes after them.", "structure": {"cell": {"a": 5.092, "b": 12.537, "c": 5.879}, "sites": [["Sr", "4d", 0.1987, 0.0036, 0.25], ["Nb", "4c", 0.3454, 0.25, 0], ["Nb", "4d", 0.1572, 0.7472, 0.25], ["O", "4d", 0.4876, 0.6461, 0.25], ["O", "4d", 0.4886, 0.8507, 0.25], ["O", "8e", 0.0093, 0.1445, 0.5044]], "relaxed_in": "r²SCAN", "starting_structure": "a calculated one from the Materials Project"}, "values": {"host_band_gap_eV": 1.89, "stable_charges": [0, -1, -2], "further_charges_may_be_stable": true, "transition_levels": [{"charges": "0/-1", "above_valence_band_eV": null, "below_conduction_band_eV": null}, {"charges": "-1/-2", "above_valence_band_eV": null, "below_conduction_band_eV": null}]}, "ground_state": {"method": "r²SCAN", "program": "our DFT code", "energy_above_hull_meV_per_atom": 0, "magnetic_order": "none"}, "notes_on_the_results": {"notes": ["Charges from 0 to −2 were calculated, in a supercell of 112 atoms whose images lie 11.8 Å apart. There, at one mean-value k-point, away from Γ, VASP relaxed eight defect structures with PBEsol, and then, with r²SCAN, the best at each charge that the defect held. A relaxation stops, often at its first step in the second functional, once it is predicted to gain under 4 meV more in the first or 8 meV in the second, and that gain is counted. One that runs out of steps may have up to 50 meV left. The size correction (after Kumagai and Oba) uses a static permittivity of 8.0 to 14.1 by axis. Of three sites it is on the one that is lowest at a charge of −2, by 0.09 and 0.30 eV in PBEsol. Its other charges were started only there, and on another site its levels may differ.", "VASP then ran HSE06 on three of the defect's structures and on the perfect cell, with the atoms held. Those are the states that were stable in r²SCAN or might become so, and the hybrid hasn't tested any other charge. The valence-band top is the perfect cell's highest level, moved by r²SCAN's step from its k-point to the true top, and the gap of 1.9 eV is HSE06's by our DFT code.", "A carrier is widely spread in the hybrid. In so small a cell its exchange with itself and the size correction then make its level too deep, so that isn't settled. In our tests such acceptors came out 0.15 to 0.35 eV deeper than measured.", "As the Fermi level rises through the gap, the defect's charge goes from 0 to −1, then −2. (0/−1) isn't settled, and came out 0.22 eV above the valence-band top and 1.67 eV below the conduction-band bottom. (−1/−2) isn't settled, and came out 0.69 eV above the valence-band top and 1.20 eV below the conduction-band bottom. No positive state was found to be stable in the gap.", "Counting from the valence-band top, the study from r²SCAN's energies, in the same gap, has (0/−1) not settled; (−1/−2) not settled. Not all of that study's levels are settled.", "At a charge of −2, it has 3 Nb at 2.12 Å and 2 Sr at 2.51 to 2.56 Å, where O had 3 Nb at 2.16 Å and 2 Sr at 2.51 to 2.58 Å. At a charge of −1, with one unpaired electron and 60% of the atoms' spin on one C and six Nb, it has 3 Nb at 2.11 Å and 2 Sr at 2.55 to 2.60 Å, where O had 3 Nb at 2.16 Å and 2 Sr at 2.51 to 2.58 Å. At a charge of 0, it has 3 Nb at 2.10 Å and 2 Sr at 2.57 to 2.62 Å, where O had 3 Nb at 2.16 Å and 2 Sr at 2.51 to 2.58 Å.", "At a charge of 0 a carrier has a wide orbital, which in so small a cell gains up to 0.09 eV too much by exchange with itself, so it may be bound that much less. At a charge of −1 the structure wasn't relaxed in the hybrid, and may spread the hole too far in so polar a crystal, so its level may be deeper.", "No run was made at a positive charge, since the search stops where PBEsol shows no level of the defect's own for more holes, so such a state isn't ruled out."]}, "run_times": {"this_property": ["Our DFT code, r²SCAN single point (28 atoms, 24 k-points): 16 s on 4 vCPUs (Intel Xeon 6975P-C).", "Our DFT code, HSE06 single point with band energies (28 atoms, 64 k-points, bands at 3 k-points): 2.8 min on 32 vCPUs (AMD EPYC).", "Our DFT code, r²SCAN single point with band energies (28 atoms, 64 k-points, bands at 4 k-points): 27 s on 4 vCPUs (AMD EPYC).", "Our DFT code, r²SCAN DFPT Γ-point phonons, permittivity and Born charges with their ground state (28 atoms, 48 k-points, further k-points of its own for the field's response): 2.4 min on 16 vCPUs (AMD EPYC).", "pydefect, finite-size charge corrections, 27 runs: 2 to 5 s each on 4 vCPUs, summing to 83 s.", "Its runs, timed or not, include those on the perfect crystal, and the semilocal search for the defect's structures."]}}